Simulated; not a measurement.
{"formula": "TaNbW4Mo2", "space_group": "P-4m2", "property": "Bader charges", "method": {"name": "r²SCAN, with Bader's analysis of the density", "program": "our DFT code", "known_error": "In our tests on over 100 crystals, our DFT code's and VASP's mean charges of an element differed by 0.01 e in the median, and by about 0.3 e at most, in perchlorates, where our DFT code's match a calculation with all the electrons."}, "notes": ["Sites are numbered by element in the order of the structure's list, and are given only where an element's atoms differ by 0.05 e or more.", "A Bader charge is not an oxidation state: in a salt it's usually smaller, and in an alloy it also counts how the atoms share the space.", "Our own script averages the atoms' charges, and gives any maximum of the density on a bond between two like atoms of a non-metal or metalloid to those atoms.", "Electrons between the atoms, as in an electride, count as an atom's unless the density has a maximum there.", "The values leave out spin–orbit coupling."], "values": {"mean_charges_e": {"Ta": 0.75, "Nb": 0.77, "W": -0.33, "Mo": -0.09}, "charges_of_unlike_sites_e": {"W1": -0.19, "W2": -0.21, "W3": -0.47}, "mean_basin_volumes_Å3": {"Ta": 14.3, "Nb": 13.7, "W": 17.5, "Mo": 15.9}}, "structure": {"cell": {"a": 4.513, "c": 6.378}, "sites": [["Ta", "1a", 0, 0, 0], ["Nb", "1c", 0.5, 0.5, 0.5], ["W", "1b", 0.5, 0.5, 0], ["W", "1d", 0, 0, 0.5], ["W", "2g", 0, 0.5, 0.2504], ["Mo", "2g", 0, 0.5, 0.7497]], "relaxed_in": "r²SCAN", "starting_structure": "a calculated one from the Open Quantum Materials Database"}, "ground_state": {"method": "r²SCAN", "program": "our DFT code", "energy_above_hull_meV_per_atom": 6, "magnetic_order": "none"}, "run_times": {"this_property": ["Our DFT code, r²SCAN single point with Bader charges (8 atoms, 640 k-points): 57 s on 4 vCPUs (AMD EPYC)."]}}